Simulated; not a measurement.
{"formula": "Y6PtSe2S3", "space_group": "C2/m", "property": "surface energy and work function", "of": {"face": "(1 1 -2)", "termination": "Y6PtSe2S3, with Y6PtSe2S3 at 2.83 Å beneath it as cut"}, "method": {"name": "r²SCAN on a slab", "program": "dft", "known_error": "In our r²SCAN tests, work functions were 0.2 eV too low on average and up to 0.7 (37 faces of 16 crystals), and five elements' mean surface energies within 21% of measurement; compounds' are untested."}, "notes": ["The surface stress is rough: in our test on one face of a metal, it went from 0.8 to 1.9 N/m with the mesh and the thickness.", "The cut breaks 6.2 Y–S (2.75 to 2.88 Å), 4.1 Y–Se (2.88 to 2.91 Å) and 2.1 Y–Pt (2.78 Å) bonds per nm², for the two new faces together.", "The slab is bare and stoichiometric. A learned potential (PET-OMat) chose its cut and starting positions, from which r²SCAN relaxed it. A reconstruction may have been missed, and no other thickness was tried.", "The values leave out spin–orbit coupling."], "values": {"surface_energy_J_per_m2": 0.74, "work_function_eV": 2.72, "tensile_surface_stress_averaged_over_directions_N_per_m": 1.6, "outer_atoms_move_out_from_slab_middle_A": {"Y": {"least": -0.23, "greatest": -0.12}, "Se": 0.2, "S": 0.08, "Pt": 0.02}}, "structure": {"cell": {"a": 17.531, "b": 3.951, "c": 8.098, "beta": 103.01}, "sites": [["Y", "4i", 0.1634, 0, 0.5948], ["Y", "4i", 0.1657, 0, 0.0735], ["Y", "4i", 0.4971, 0, 0.2405], ["Pt", "2a", 0, 0, 0], ["Se", "4i", 0.3317, 0, 0.6608], ["S", "2c", 0, 0, 0.5], ["S", "4i", 0.3293, 0, 0.1663]], "relaxed_in": "r²SCAN", "starting_structure": "a calculated one from the Alexandria database", "slab": {"atoms": 48, "thickness_A": 11.3, "surface_cell": {"a": 8.99, "b": 11.31, "gamma": 71.9}}}, "ground_state": {"method": "r²SCAN", "program": "dft", "energy_above_hull_meV_per_atom": 21, "magnetic_order": "none"}, "run_times": {"this_property": ["The learned potential PET-OMat, first guess at the structure, which DFT may not use (12 atoms): 9 s on 4 vCPUs (AMD EPYC).", "The learned potential PET-OMat, screening and relaxations of candidate slabs, 3 runs (at most 112 atoms): from 47 s (1 face) to 5.2 min (17 faces) on 16 vCPUs (AMD EPYC), summing to 6.9 min.", "r²SCAN relaxation in a fixed cell, 5 runs (cell with vacuum): from 34 s (24 atoms, 50 k-points, 5 steps) to 6.2 min (48 atoms, 20 k-points, 6 steps) on 16 vCPUs (Intel Xeon), summing to 14 min.", "r²SCAN single point, 9 runs: from 50 s (12 atoms, 784 k-points) to 2.9 min (48 atoms, 56 k-points, cell with vacuum) on 16 vCPUs (Intel Xeon), summing to 14 min.", "Together these used 9.2 vCPU-hours.", "These runs were for 5 cuts of its faces together."]}}